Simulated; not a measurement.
{"formula": "HfNiSb", "space_group": "F-43m", "property": "relaxed structure and formation energy", "method": {"name": "r²SCAN", "program": "dft", "known_error": "On compounds other than oxides and halides in our tests, it missed measured formation enthalpies by 0.06 eV per atom and volumes by 1.6% on average. Its competing phases and elements may have used any of our builds. Put on one zero, their energies agreed within 0.13 meV per atom in nine of ten, but about one magnetic run in fifty ended in another state."}, "notes": ["A learned potential took the relaxation's first steps, and DFT finished it. No distortion of lower symmetry was looked for, except any that an order of spins or orbitals brings, so the crystal may be unstable against one.", "The values with spin–orbit coupling rest on a further run, with no atom moved. All the others leave it out.", "The hull is built from a list of measured and predicted phases of these elements, in the same method. Most of those were relaxed by a learned potential and then loosely by DFT, which in a few left the potential's cell as it was.", "In our tests the cohesive energies of 22 transition metals missed by 0.4 eV per atom on average, and a compound carries its elements' errors in proportion.", "The states at the Fermi level are averaged over about 0.1 eV.", "The formation energy is relative to hcp Hf, ferromagnetic fcc Ni and rhombohedral Sb."], "structure": {"cell": {"a": 6.074}, "sites": [["Hf", "4a", 0, 0, 0], ["Ni", "4c", 0.25, 0.25, 0.25], ["Sb", "4b", 0.5, 0.5, 0.5]], "relaxed_in": "r²SCAN", "before_relaxation": {"source": "a calculated one from the Alexandria database", "space_group": "F-43m", "cell": {"a": 6.111}, "sites": [["Hf", "4a", 0, 0, 0], ["Ni", "4c", 0.25, 0.25, 0.25], ["Sb", "4b", 0.5, 0.5, 0.5]]}}, "values": {"formation_energy_eV_per_atom": -0.574, "energy_above_hull_meV_per_atom": 74, "cohesive_energy_eV_per_atom": 5.09, "band_gap_eV": 0.0, "states_at_fermi_level_per_eV_per_atom": 0.49, "unenhanced_sommerfeld_coefficient_mJ_per_K2_per_mol_of_atoms": 1.15, "density_g_per_cm3": 10.64, "volume_Å3_per_atom": 18.68, "magnetic_order": "none", "formation_energy_with_spin_orbit_eV_per_atom": -0.57, "band_gap_with_spin_orbit_eV": 0.0, "states_at_fermi_level_with_spin_orbit_per_eV_per_atom": 0.5, "dimensions_of_bonding": 3, "is_polar": false, "nearest_neighbours_Å": {"Hf–Ni": 2.63, "Ni–Sb": 2.63}, "neighbours": {"Hf": "4 Ni at 2.63 Å and 6 Sb at 3.04 Å", "Ni": "4 Hf at 2.63 Å and 4 Sb at 2.63 Å", "Sb": "4 Ni at 2.63 Å and 6 Hf at 3.04 Å"}, "lowest_mixture_of_other_formulas": [{"formula": "Hf3Ni4Sb4", "space_group": "I-42m", "share_of_atoms": 0.833, "formation_energy_eV_per_atom": -0.67, "structure_is_from": "OQMD"}, {"formula": "Hf6NiSb2", "space_group": "P-62m", "share_of_atoms": 0.136, "formation_energy_eV_per_atom": -0.55, "structure_is_from": "the Materials Project"}, {"formula": "HfNi", "space_group": "Cmcm", "share_of_atoms": 0.03, "formation_energy_eV_per_atom": -0.5, "structure_is_from": "the Materials Project"}], "energy_above_that_mixture_meV_per_atom": 74}, "notes_on_the_results": {"notes": ["Another structure of this formula, one from the Materials Project in space group Pnma, lies 34 meV per atom above the crystal.", "No lower state came from starting with parallel or opposed spins."]}, "run_times": {"relaxation_and_ground_state": ["The learned potential PET-OMat, first guess at the structure, which DFT may not use (3 atoms): 6 s on 4 vCPUs (AMD EPYC).", "r²SCAN single point, 7 runs: from 6 s (3 atoms, 8×8×8 k-mesh, light settings) to 18 s (6 atoms, 256 k-points, spin-polarised, light settings) on 4 vCPUs (Intel Xeon), summing to 78 s.", "r²SCAN relaxation, 2 runs (3 atoms): 10 s (9×9×9 k-mesh, 4 steps) and 20 s (16×16×16 k-mesh, 2 steps) on 4 vCPUs (Intel Xeon).", "r²SCAN single point with band energies (3 atoms, 9×9×9 k-mesh, bands at 132 k-points): 13 s on 4 vCPUs (Intel Xeon).", "r²SCAN single point with density of states (3 atoms, 14×14×14 k-mesh): 18 s on 4 vCPUs (Intel Xeon).", "r²SCAN+SOC single point with density of states (3 atoms, 14×14×14 k-mesh): 22 s on 16 vCPUs (Intel Xeon).", "Together these used 16 vCPU-minutes."]}}